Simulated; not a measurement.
{"formula": "Dy2VO5", "space_group": "P2_1/c", "property": "band gap and magnetic moments under pressure", "method": {"name": "r²SCAN+U (U = 1 eV on V), from cells of slightly less and more volume with the shape and atoms relaxed, at 0 K", "program": "our DFT code", "known_error": "In our tests of r²SCAN on nine mostly stiff crystals without moments, the gap's dE/d ln V was on average 1.0 eV from the measured one and its dE/dP 7 meV per GPa, though a soft crystal's error per GPa can be many times that, and those tests say nothing of a magnet's slopes; none of those tests used our PAW files with 4f in the core."}, "notes": ["With 4f held in the core, the band edges are those of the other electrons, and the real crystal may have a 4f level between them.", "The remaining notes are on the crystal's structure and ground state.", "Dy is calculated as trivalent, with its 4f electrons held in the core, so their moment and levels are left out. Its PAW file is pslibrary's, regenerated with an added f projector that was set by agreement with VASP.", "r²SCAN+U can choose the wrong magnetic order, or give one to a crystal that really has none.", "A U can give moments to a compound with one d electron that really has none, as it does the metal SrVO₃, and VO₂, whose ions really pair."], "values": {"gap_slope_with_pressure_meV_per_GPa": 12.6, "gap_slope_with_log_volume_eV": -1.35, "least_direct_gap_slope_with_log_volume_eV": -1.44, "log_moment_slope_with_log_volume": -0.04, "hydrostatic_bulk_modulus_GPa": 107}, "structure": {"cell": {"a": 9.171, "b": 7.018, "c": 6.703, "beta": 95.24}, "sites": [["Dy", "4e", 0.0287, 0.1184, 0.2325], ["Dy", "4e", 0.3484, 0.1476, -0.0413], ["V", "4e", 0.3075, 0.6023, -0.0386], ["O", "4e", 0.1095, 0.6421, 0.9567], ["O", "4e", 0.1042, 0.1193, 0.9104], ["O", "4e", 0.2789, 0.0829, 0.2666], ["O", "4e", 0.3775, 0.0671, 0.6391], ["O", "4e", 0.3982, 0.6757, 0.4841]], "relaxed_in": "r²SCAN+U (U = 1 eV on V)", "starting_structure": "a calculated one from the Materials Project"}, "ground_state": {"method": "r²SCAN+U", "program": "our DFT code", "energy_above_hull_meV_per_atom": 41, "band_gap_eV": 1.43, "magnetic_order_without_4f_moments": "antiferromagnetic"}, "notes_on_the_results": {"notes": ["With 2% less and more volume (steps of 0.02 in ln V), and the shape and atoms relaxed, in the same magnetic order, the pressure changes by +2.14 and −2.14 GPa, which is a bulk modulus of 107 GPa. Each 1% of volume changes a by 0.67%, b by −0.05% and c by 0.44%, and the angles too.", "The r²SCAN+U gap changes by +27 meV when squeezed and by −27 meV when stretched, so dE/d ln V is −1.35 eV and dE/dP is 12.6 meV per GPa.", "The least direct gap changes by +29 meV when squeezed and by −29 meV when stretched, so its dE/d ln V is −1.44 eV and its dE/dP is 13.5 meV per GPa.", "The integral of the spin density's size, which is 0.14 μB per atom, changes by +0.14% when squeezed and by −0.02% when stretched, so d ln m/d ln V is −0.04."]}, "run_times": {"this_property": ["Our DFT code, r²SCAN+U relaxation in a fixed cell, 9 runs (32 atoms, 96 k-points, spin-polarised): from 3.0 min to 5.1 min (both of those: 5 steps) on 16 vCPUs, summing to 32 min.", "Our DFT code, r²SCAN+U single point with band energies, 3 runs (32 atoms, 96 k-points, spin-polarised): from 63 s to 76 s (both of those: bands at 39 k-points) on 16 vCPUs (AMD EPYC), summing to 3.5 min.", "Together these used 9.6 vCPU-hours."]}}